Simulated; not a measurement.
{"material": "amorphous SiO₂/largely crystalline HfO₂ with an oxide layer of 75% Y and 25% Li", "family": "dipole layers between amorphous silica and largely crystalline hafnia", "design": {"dopant": "Li", "codopant": "Y", "share": 75}, "added_cations_1e14_per_cm2": {"Li": 1.81, "Y": 5.44}, "method": "Learned potentials made this structure. NEP89 quenched the two films, and PET-MAD relaxed them, and then, with every mass set to 25 u, melted the middle of the stack at 5000 K, held it at 3200 K for 4.5 ps, cooled it to 1400 K in 9 ps and then to 100 K, and relaxed it. r²SCAN at 500 eV (PAW, Γ point, dipole correction) then relaxed it for up to 12 steps, towards 0.12 eV/Å. Atoms tagged 0 stayed where the potentials put them, and those tagged 2 moved as one body. The undoped stacks' and crystalline oxides' values were calculated beforehand in the DFT code, with the same PAW files. A threshold shift is the vacuum step of a blank, which is the same stack with a layer of HfO₂, less this stack's.", "check_against_measurements": "This method missed its check: for six elements, differences between mean shifts were 0.32 V off, where 0.25 was allowed and predicting no change gives 0.44. That supports a large change's direction, and not its size. The other quantities are unchecked. No measured shift was compared for Li. Measured with Y alone, in other stacks: −0.14 V for 0.1 nm of its oxide, and −0.22 V for 0.7 nm (Zheng et al., IEEE Transactions on Electron Devices, 2022).", "limits": "There is no silicon channel, gate metal or fixed charge, and the layer was put at the interface by hand. The potentials have no explicit long-range electrostatics. PET-MAD's energies favour large dipoles more than r²SCAN's do, so it probably exaggerates differences between layers. The slab's free faces can set its gap. The melt's height is fixed by an assumed volume for each oxide, which the added thickness mostly repeats.", "note": "This is one small glass. Its step scatters from glass to glass by 0.6 to 1.2 V, depending on the layer, so only the mean of many is a prediction. A state's shares are as the DFT code divides it among the atoms, and another division would give other shares.", "zero_of_the_shifts": "The blank only adds HfO₂ to HfO₂, which should shift nothing, yet its vacuum step lies 0.26 ± 0.05 V from that of the stack with no layer, for an unknown cause. So the zero of these shifts is unsure by about that much, and those from the blank were mostly more negative than the measured ones.", "threshold_shift_of_all_cells_V": {"mean": -0.529, "standard_error": 0.073, "cells": 128, "mean_from_the_stack_with_no_layer": -0.265}, "r2SCAN": {"vacuum_step_hafnia_less_silica_eV": -1.098, "slab_gap_eV": 4.037, "highest_filled_state_shares": {"Si": 0.01, "O": 0.93, "Hf": 0.05, "Y": 0.01, "Li": 0.01}, "lowest_empty_state_shares": {"Si": 0.38, "O": 0.55, "Hf": 0.04, "Y": 0.02, "Li": 0.01}, "threshold_shift_V": -0.754, "largest_force_left_eV_per_angstrom": 0.099, "dopants": {"Li": {"effective_coordination_number": 3.33, "oxygen_bond_angstrom": 1.975, "share_of_its_oxygens_on_Si": 0.75, "share_of_its_oxygens_on_Hf": 0.25}, "Y": {"effective_coordination_number": 5.37, "oxygen_bond_angstrom": 2.274, "share_of_its_oxygens_on_Si": 0.54, "share_of_its_oxygens_on_Hf": 0.42}}, "Si_O_Si_bridges": 43, "oxygens_on_one_Si": 10, "O_O_bonds": 0}, "structure_from_the_learned_potentials": {"cell_angstrom": [10.5, 10.5, 29.0], "elements": "Si Si Si O O O O O Si O O O O O O O O O Si O Si O O O Si O O O O O Si O Si O O Si Si O Si Si Si O O O Si O O O Si O O Si O Si Si O O O O O O O O Si O O O Si Si O Si Si Hf O O Hf Hf O Hf O O O O O O Hf O Hf O Hf Hf O O Hf Hf O O O O Hf O O Hf O O O O Hf Hf Hf O Hf O O O O O Hf O O O O O Hf O Hf Hf O Hf O O O Hf O Hf O O O O O Hf O O O O O Y O Y O Y O O O Y Y O Y Li O Li O", "tags": "101000110010010110110100101010110101100011110110011011010001100101011000122122212221121222221212122211121121112211112121112121221111222221211121111111111111111111", "positions_angstrom": [[5.536, 8.236, 11.558], [5.356, 6.507, 6.024], [5.226, 2.476, 9.157], [4.18, 5.397, 5.863], [1.628, 4.806, 5.792], [1.114, 8.47, 7.958], [0.449, 3.448, 9.929], [3.09, 3.077, 12.104], [8.049, 5.33, 6.236], [6.78, 2.412, 8.689], [8.332, 0.558, 12.313], [6.089, 2.103, 6.172], [2.906, 4.525, 8.088], [2.807, 5.099, 13.605], [0.042, 10.028, 6.16], [0.322, 1.48, 12.906], [6.494, 7.146, 12.336], [6.75, 5.894, 5.431], [3.666, 5.274, 9.249], [6.166, 9.694, 11.784], [1.043, 8.726, 6.366], [5.526, 7.937, 9.936], [2.514, 9.02, 5.807], [9.442, 9.755, 8.492], [0.736, 1.921, 9.547], [4.476, 9.098, 7.71], [4.024, 8.072, 12.074], [7.927, 3.803, 6.745], [9.483, 8.177, 12.705], [8.487, 1.21, 6.941], [9.937, 4.137, 11.036], [2.326, 1.765, 9.814], [0.017, 8.71, 9.116], [0.208, 4.474, 12.401], [3.513, 2.834, 6.151], [1.676, 0.495, 13.16], [9.514, 1.47, 11.824], [0.571, 7.324, 5.706], [4.574, 1.642, 6.524], [4.758, 7.742, 8.544], [3.294, 1.778, 11.108], [8.907, 2.946, 11.569], [4.822, 1.845, 10.593], [2.815, 0.521, 11.982], [0.358, 5.767, 6.145], [10.293, 0.989, 10.495], [0.703, 8.944, 10.594], [5.62, 6.753, 7.607], [9.351, 6.058, 8.671], [3.15, 5.388, 10.788], [9.107, 5.105, 9.989], [4.083, 9.208, 6.13], [4.903, 4.127, 9.295], [5.999, 5.904, 13.311], [9.804, 0.37, 7.364], [9.603, 7.441, 9.401], [4.896, 7.964, 5.405], [0.142, 5.61, 7.766], [4.504, 1.344, 8.128], [5.447, 3.762, 14.947], [7.386, 5.469, 14.058], [0.369, 1.413, 8.068], [4.37, 0.25, 5.706], [3.571, 4.642, 12.238], [9.456, 5.36, 5.41], [1.257, 9.44, 13.257], [3.315, 7.041, 8.711], [0.444, 8.36, 12.166], [6.898, 0.07, 12.956], [8.207, 6.273, 7.557], [3.06, 4.377, 6.464], [7.349, 2.369, 7.153], [6.415, 7.43, 17.939], [9.872, 5.203, 23.539], [6.375, 8.01, 23.594], [8.355, 10.43, 19.446], [1.125, 9.161, 23.163], [9.874, 10.453, 23.54], [8.122, 3.911, 23.168], [2.324, 1.244, 14.408], [1.124, 7.691, 21.772], [1.122, 5.167, 21.581], [2.872, 5.204, 23.534], [9.799, 6.323, 19.946], [6.473, 1.574, 16.134], [2.874, 1.328, 22.064], [7.788, 8.7, 18.69], [8.126, 9.16, 23.167], [6.37, 2.761, 23.595], [6.373, 1.324, 22.07], [1.123, 3.911, 23.162], [8.121, 2.44, 21.781], [6.343, 6.266, 19.915], [2.874, 6.577, 22.064], [8.069, 4.926, 19.454], [4.632, 10.417, 21.582], [8.123, 6.202, 17.901], [2.874, 8.014, 23.59], [4.629, 5.168, 21.583], [4.624, 3.911, 23.165], [6.438, 3.67, 19.652], [2.838, 3.896, 19.518], [1.087, 0.153, 19.434], [8.124, 7.69, 21.778], [8.394, 1.228, 17.964], [4.673, 6.147, 17.84], [8.123, 5.164, 21.584], [3.013, 7.52, 18.083], [9.667, 7.591, 18.008], [2.751, 2.68, 17.881], [4.626, 7.692, 21.776], [9.871, 1.325, 22.067], [2.959, 6.382, 19.87], [9.768, 3.839, 19.33], [5.177, 4.84, 12.348], [10.156, 9.334, 18.966], [8.123, 10.415, 21.585], [6.385, 2.24, 18.018], [6.373, 5.201, 23.541], [9.903, 1.144, 20.054], [4.724, 3.581, 17.79], [1.07, 6.762, 18.146], [1.122, 10.416, 21.58], [9.875, 2.758, 17.557], [9.877, 8.013, 23.59], [4.381, 10.401, 19.332], [4.627, 9.161, 23.165], [1.121, 2.44, 21.773], [1.049, 5.131, 19.402], [2.526, 9.335, 18.863], [6.329, 0.783, 19.647], [2.915, 7.194, 16.113], [6.375, 6.575, 22.068], [4.624, 2.442, 21.775], [9.873, 6.576, 22.066], [6.374, 10.451, 23.543], [2.875, 10.454, 23.533], [4.318, 1.087, 17.725], [2.872, 2.763, 23.588], [4.874, 8.652, 18.539], [4.701, 4.865, 19.477], [9.649, 7.884, 16.127], [9.874, 2.763, 23.592], [1.03, 1.416, 17.846], [9.872, 3.099, 15.545], [4.924, 6.528, 14.344], [8.252, 7.716, 14.461], [1.458, 7.137, 12.305], [4.578, 1.821, 15.0], [2.859, 1.183, 19.941], [1.134, 3.388, 14.143], [1.093, 3.991, 17.693], [7.299, 9.656, 14.206], [7.844, 3.631, 17.373], [7.562, 3.434, 15.118], [4.104, 5.124, 15.879], [2.847, 3.26, 15.918], [2.91, 7.487, 13.871], [6.931, 9.994, 15.952], [6.698, 8.0, 16.167], [2.633, 7.449, 10.858], [5.962, 1.299, 13.411]]}, "structure_after_r2SCAN": {"cell_angstrom": [10.5, 10.5, 29.0], "elements": "Si Si Si O O O O O Si O O O O O O O O O Si O Si O O O Si O O O O O Si O Si O O Si Si O Si Si Si O O O Si O O O Si O O Si O Si Si O O O O O O O O Si O O O Si Si O Si Si Hf O O Hf Hf O Hf O O O O O O Hf O Hf O Hf Hf O O Hf Hf O O O O Hf O O Hf O O O O Hf Hf Hf O Hf O O O O O Hf O O O O O Hf O Hf Hf O Hf O O O Hf O Hf O O O O O Hf O O O O O Y O Y O Y O O O Y Y O Y Li O Li O", "tags": "101000110010010110110100101010110101100011110110011011010001100101011000122122212221121222221212122211121121112211112121112121221111222221211121111111111111111111", "positions_angstrom": [[5.377, 8.414, 11.498], [5.356, 6.507, 6.024], [5.223, 2.485, 9.158], [4.18, 5.397, 5.863], [1.628, 4.806, 5.792], [1.114, 8.47, 7.958], [0.371, 3.503, 9.85], [3.106, 3.084, 12.137], [8.049, 5.33, 6.236], [6.78, 2.412, 8.689], [8.217, 0.509, 11.89], [6.089, 2.103, 6.172], [2.906, 4.525, 8.088], [2.658, 5.189, 13.487], [0.042, 10.028, 6.16], [0.15, 1.446, 12.876], [6.348, 7.368, 12.317], [6.75, 5.894, 5.431], [3.652, 5.275, 9.243], [5.856, 9.916, 11.834], [1.043, 8.726, 6.366], [5.541, 8.058, 9.903], [2.514, 9.02, 5.807], [9.442, 9.755, 8.492], [0.75, 1.993, 9.503], [4.476, 9.098, 7.71], [3.845, 8.156, 11.881], [7.927, 3.803, 6.745], [9.314, 8.286, 12.493], [8.487, 1.21, 6.941], [9.853, 4.148, 10.971], [2.345, 1.927, 9.758], [0.017, 8.71, 9.116], [0.116, 4.49, 12.327], [3.513, 2.834, 6.151], [1.528, 0.492, 13.083], [9.446, 1.46, 11.688], [0.571, 7.324, 5.706], [4.574, 1.642, 6.524], [4.758, 7.742, 8.544], [3.261, 1.825, 11.078], [8.835, 2.94, 11.48], [4.799, 1.849, 10.59], [2.681, 0.578, 11.91], [0.358, 5.767, 6.145], [10.375, 1.026, 10.458], [0.716, 9.01, 10.545], [5.62, 6.753, 7.607], [9.351, 6.058, 8.671], [2.99, 5.347, 10.715], [9.006, 5.109, 9.953], [4.083, 9.208, 6.13], [4.902, 4.139, 9.302], [5.842, 6.044, 13.186], [9.804, 0.37, 7.364], [9.642, 7.422, 9.422], [4.896, 7.964, 5.405], [0.142, 5.61, 7.766], [4.504, 1.344, 8.128], [5.183, 3.864, 14.704], [7.218, 5.536, 13.865], [0.369, 1.413, 8.068], [4.37, 0.25, 5.706], [3.457, 4.694, 12.176], [9.456, 5.36, 5.41], [1.135, 9.431, 13.152], [3.315, 7.041, 8.711], [0.308, 8.388, 12.056], [6.862, 0.302, 12.784], [8.207, 6.273, 7.557], [3.06, 4.377, 6.464], [7.349, 2.369, 7.153], [6.091, 7.638, 17.558], [9.532, 5.422, 23.163], [6.035, 8.228, 23.219], [8.026, 10.598, 19.1], [0.785, 9.38, 22.788], [9.534, 10.671, 23.164], [7.782, 4.129, 22.792], [2.178, 1.164, 14.356], [0.784, 7.91, 21.397], [0.782, 5.385, 21.205], [2.532, 5.422, 23.159], [9.441, 6.524, 19.578], [6.154, 1.67, 15.884], [2.534, 1.546, 21.689], [7.458, 8.874, 18.358], [7.786, 9.378, 22.792], [6.03, 2.979, 23.22], [6.033, 1.542, 21.694], [0.783, 4.13, 22.787], [7.781, 2.658, 21.406], [6.027, 6.477, 19.552], [2.534, 6.796, 21.689], [7.74, 5.127, 19.077], [4.292, 10.635, 21.206], [7.785, 6.394, 17.512], [2.534, 8.232, 23.214], [4.289, 5.386, 21.207], [4.284, 4.129, 22.79], [6.12, 3.876, 19.35], [2.499, 4.116, 19.172], [0.748, 0.328, 19.078], [7.784, 7.909, 21.403], [8.075, 1.335, 17.582], [4.379, 6.33, 17.517], [7.783, 5.382, 21.209], [2.707, 7.707, 17.782], [9.342, 7.773, 17.714], [2.424, 2.808, 17.613], [4.286, 7.91, 21.401], [9.531, 1.543, 21.692], [2.654, 6.59, 19.526], [9.46, 4.049, 19.003], [5.05, 5.011, 12.179], [9.816, 9.511, 18.672], [7.783, 10.633, 21.21], [6.099, 2.451, 17.71], [6.033, 5.42, 23.166], [9.567, 1.366, 19.665], [4.406, 3.738, 17.502], [0.752, 6.944, 17.831], [0.782, 10.635, 21.205], [9.526, 2.887, 17.275], [9.537, 8.231, 23.215], [4.045, 10.596, 18.948], [4.287, 9.38, 22.79], [0.781, 2.658, 21.398], [0.713, 5.302, 19.027], [2.204, 9.524, 18.547], [5.995, 0.991, 19.292], [2.612, 7.303, 15.846], [6.035, 6.793, 21.693], [4.284, 2.66, 21.4], [9.533, 6.794, 21.691], [6.034, 10.67, 23.168], [2.535, 10.672, 23.158], [3.955, 1.245, 17.341], [2.532, 2.982, 23.213], [4.547, 8.858, 18.158], [4.391, 5.063, 19.144], [9.42, 8.097, 15.849], [9.534, 2.981, 23.217], [0.707, 1.564, 17.492], [9.537, 3.132, 15.264], [4.748, 6.64, 14.208], [8.036, 7.903, 14.233], [1.264, 7.122, 12.173], [4.324, 1.932, 14.754], [2.52, 1.415, 19.547], [0.888, 3.415, 14.09], [0.771, 4.137, 17.322], [7.336, 9.966, 14.05], [7.555, 3.776, 17.105], [7.271, 3.367, 14.625], [3.832, 5.205, 15.637], [2.597, 3.334, 15.626], [2.729, 7.574, 13.689], [6.831, 10.266, 15.766], [6.405, 8.291, 15.822], [2.459, 7.474, 10.713], [6.182, 1.705, 13.24]]}, "run_times": ["melt and quench of 2 cells with the learned potential PET-MAD, 64 runs (162 atoms): 1,920 to 5,790 s each on 4 vCPUs (AMD EPYC, Intel Xeon).", "r²SCAN relaxation, 128 runs (162 atoms): 92 to 1,271 s each on 16 vCPUs (AMD EPYC, Intel Xeon).", "HSE06 single point, 4 runs (162 atoms): 438 to 804 s each on 16 vCPUs (AMD EPYC, Intel Xeon)."]}